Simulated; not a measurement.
{"formula": "Li2BaSnSe4", "space_group": "I-42m", "property": "Mössbauer parameters", "of": {"nucleus": "119Sn"}, "method": {"name": "r²SCAN+rVV10", "program": "dft", "known_error": "In our tests its isomer shifts missed 27 measured ones by 0.12 mm/s on average, and its splittings were typically a quarter off, and too large for tin(II)."}, "notes": ["The parameters are for atoms at rest. Velocities are for the γ ray of 23.87 keV. The splitting has the sign of eQVzz, for the excited level's tabulated quadrupole moment Q of −132 mb (Stone, IAEA, INDC(NDS)-0833, 2021).", "The isomer shift is against CaSnO₃ or SnO₂, from the density at the nucleus by a straight line that is fitted to the measured shifts of 27 sites. How well it ranks similar crystals hasn't been tested.", "Spin–orbit coupling is left out, which can move the gradients at and beside Sn. In our tests it moved some heavy elements' by next to nothing, and Bi's in Bi₂Se₃ by over half.", "The remaining notes are on the crystal's structure and ground state.", "The gap in r²SCAN+rVV10 is typically 20 to 30% too narrow, by our tests."], "structure": {"cell": {"a": 7.114, "c": 8.46}, "sites": [["Li", "4d", 0, 0.5, 0.25], ["Ba", "2a", 0, 0, 0], ["Sn", "2b", 0, 0, 0.5], ["Se", "8i", 0.2048, 0.2048, 0.3269]], "relaxed_in": "r²SCAN+rVV10", "starting_structure": "a calculated one, made by putting other elements into a structure from the Materials Project or the Crystallography Open Database and relaxing it with the learned potential PET-OMat"}, "values": {"sites": {"Sn": {"isomer_shift_mm_per_s": 1.52, "quadrupole_splitting_mm_per_s": 0.02, "Vzz_1e21_V_per_m2": -0.28, "asymmetry": 0, "Vzz_axis": "along c"}}}, "ground_state": {"method": "r²SCAN+rVV10", "program": "dft", "energy_above_hull_meV_per_atom": 0, "magnetic_order": "none"}, "notes_on_the_results": {"notes": ["By Löwdin's projections, Sn's valence shell holds 1.22 s and 2.07 p electrons, of which the p orbital along the axis of Vzz holds 0.69 electrons, and the two across it 0.69 each on average. These counts move charge from anions to cations, so they compare only between sites with like neighbours, and to about 0.03 electron. In our tests an imbalance of under 0.2 electron followed the gradient poorly. In a few test crystals an s electron was worth about +3.6 mm/s of shift, and a p electron −0.4."]}, "run_times": {"this_property": ["r²SCAN+rVV10 single point with electric field gradients (8 atoms, 192 k-points): 25 s on 4 vCPUs (Intel Xeon).", "r²SCAN+rVV10 single point (8 atoms, 192 k-points): 25 s on 4 vCPUs (Intel Xeon).", "Together these used 3.3 vCPU-minutes."]}}